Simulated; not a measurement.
{"formula": "Ba2Sn4Bi5", "space_group": "C2/m", "property": "plasma frequency and Fermi velocity", "method": {"name": "r²SCAN+rVV10", "program": "The DFT code and BoltzTraP2 26.3.1", "known_error": "In our tests on 28 metals, its plasma frequencies missed the measured ones by 13% in the median and were mostly too high, most of all in the magnets Fe and FeSn, at 1.7 and 2.6 times the measured."}, "notes": ["BoltzTraP2 interpolated the bands from 3217 irreducible k-points. The sums over the Fermi surface are at 300 K, without spin–orbit coupling. The plasma frequency is Drude's, unscreened. All electrons are taken to have one mean free path λ, which isn't calculated. Correlations that make electrons heavier are left out."], "values": {"plasma_frequency_eV": 3.94, "rms_fermi_velocity_1e5_m_per_s": 6.61, "resistivity_times_mean_free_path_1e-16_ohm_m2": 22.3, "lowest_plasma_frequency_eV": 3.03, "highest_plasma_frequency_eV": 4.32, "resistivity_times_mean_free_path_along_best_axis_1e-16_ohm_m2": 18.4, "resistivity_times_mean_free_path_along_worst_axis_1e-16_ohm_m2": 35.2}, "structure": {"cell": {"a": 13.03, "b": 6.93, "c": 10.324, "beta": 125.21}, "sites": [["Ba", "4i", 0.2389, 0, 0.7414], ["Sn", "4i", 0.286, 0, 0.1209], ["Sn", "4i", 0.2854, 0, 0.4017], ["Bi", "2a", 0, 0, 0], ["Bi", "8j", 0.0361, 0.2391, 0.3064]], "relaxed_in": "r²SCAN+rVV10", "starting_structure": "a calculated one from the Alexandria database"}, "ground_state": {"method": "r²SCAN+rVV10", "program": "dft", "energy_above_hull_meV_per_atom": 134, "magnetic_order": "none"}, "notes_on_the_results": {"notes": ["The plasma frequency is 4.32 eV along b, 4.31 at 7° from [101] and 3.03 at 9° from [10−1], with a root mean square of 3.94. On their own k-mesh, these sums have 0.47 states per eV and atom at the Fermi level.", "The resistivity times λ is 18.4 × 10⁻¹⁶ Ω m² along b, 19.3 at 10° from [101] and 35.2 at 6° from [10−1], with a harmonic mean of 22.3."]}, "run_times": {"this_property": ["r²SCAN+rVV10 single point with band energies, 10 runs (11 atoms, 120 k-points): from 14 s (bands at 69 k-points) to 81 s (bands at 1,609 k-points) on 16 vCPUs, summing to 6.2 min.", "BoltzTraP2, band interpolation and Boltzmann transport, 4 runs (11 atoms): from 4 s (6 bands, 69 irreducible k-points) to 12 s (7 bands, 1,166 irreducible k-points) on 4 vCPUs (AMD EPYC), summing to 28 s.", "BoltzTraP2, band interpolation and Boltzmann transport (11 atoms, 7 bands, 3,217 irreducible k-points): 29 s on 32 vCPUs (AMD EPYC).", "Together these used 2.0 vCPU-hours."]}}